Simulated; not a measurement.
{"formula": "CoAu6Zn12", "space_group": "R-3m", "property": "orbital make-up of the electronic states", "method": {"name": "r²SCAN, with Löwdin's projections of the states", "program": "our DFT code", "known_error": "In our tests on 61 crystals, our DFT code and VASP agreed within 0.05 eV on a centre and 1 point on a share nine times in ten, but another choice of orbitals often changes a share by 10 to 60% of itself, and typically moves a centre by 0.1 eV, or by 0.3 for an early metal's d and 0.7 for a metal's p."}, "notes": ["Our DFT code projects the states on free atoms' orbitals, made orthogonal by Löwdin's method, and our own script averages over energy, so counts and shares are approximate.", "A shell's centre is the mean energy of the middle 80% of its filled states, over all its element's atoms, and its marks are the means around their 10% and 90% points. Its count includes its share of the bonds, so a formally empty shell has one too.", "In our tests against measurement (in arXiv:1505.05245 and arXiv:2007.11150), r²SCAN put the d states of Zn and Cd 1.6 to 3.2 eV too high.", "Energies are from the Fermi level, and states are counted down to −12 eV, or −17 for Zn 3d. A shell may have gaps between its marks, so its centre is a mean and needn't be a level. Weight in a distant band can pull a mark far out, and the centre too.", "Densities of states are of both spins, and are converged to about 5%, except beside narrow peaks and in dips. Those at the Fermi level are averaged over about 0.1 eV, so beside a steep edge they take in its tail.", "These states are calculated without spin–orbit coupling, which would split Au 5d.", "The remaining notes are on the crystal's structure and ground state.", "r²SCAN puts the magnetic metals Cr, Fe and Co too low in energy beside many of their compounds, so one that has been made can seem unstable, most of all where that element is among its competing phases.", "r²SCAN can give a metal moments that are too large, or that the real one lacks, and can choose the wrong order."], "caution": "Some of these results are doubtful; see the notes after them.", "structure": {"cell": {"a": 10.012, "c": 10.365}, "sites": [["Co", "3a", 0, 0, 0], ["Au", "18h", 0.1576, 0.8424, 0.0572], ["Zn", "18h", 0.0902, 0.9098, 0.8162], ["Zn", "18h", 0.0983, 0.9017, 0.3913]], "relaxed_in": "r²SCAN", "starting_structure": "a calculated one from the Alexandria database"}, "values": {"filled_shells": {"Co 3d": {"electrons_per_atom": 8.1, "centre_eV": -1.85, "lower_mark_eV": -4.0, "upper_mark_eV": -0.5}, "Au 5d": {"electrons_per_atom": 9.8, "centre_eV": -4.96, "lower_mark_eV": -6.9, "upper_mark_eV": -3.5}, "Zn 3d": {"electrons_per_atom": 10.0, "centre_eV": -7.71, "lower_mark_eV": -8.2, "upper_mark_eV": -6.9}}, "states_at_the_fermi_level_per_eV_per_atom": 0.23, "mean_states_per_eV_per_atom_in_ranges_from_the_fermi_level": {"−1.5 to 0 eV": 0.38, "−0.3 to 0 eV": 0.29, "0 to 0.3 eV": 0.22, "0 to 1.5 eV": 0.28}, "shares_at_the_fermi_level_percent": {"Co 3d": 20, "Au 5d": 6, "Zn 3d": 1, "the rest": 73}, "states_at_the_fermi_level_per_eV_per_atom_of_its_element": {"Co 3d": 0.86, "Au 5d": 0.046, "Zn 3d": 0.004}}, "ground_state": {"method": "r²SCAN", "program": "our DFT code", "energy_above_hull_meV_per_atom": 81, "magnetic_order": "antiferromagnetic"}, "notes_on_the_results": {"notes": ["Within 1.5 eV of the Fermi level the density of states, per eV and atom and averaged over about 0.1 eV, is highest (0.49) at −1.00 eV. Within 1.5 eV of the Fermi level it is lowest (0.21) at +0.20 eV.", "The rest of the states lies in shells that aren't named, such as most elements' outer s, or in no orbital, as between the atoms. At the Fermi level it is so large that the named shells are a poor description. Most metals' empty p shells aren't projected on, so their neighbours' counts and shares take in part of that weight."]}, "run_times": {"this_property": ["Our DFT code, r²SCAN single point with density of states (38 atoms, 5×5×5 k-mesh, 9×9×9 k-mesh for the density of states, spin-polarised): 13 min on 16 vCPUs (Intel Xeon)."]}}